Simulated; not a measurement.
{"property": "XPS core-level shifts at a defect", "host": "germanium", "formula": "Ge", "space_group": "Fd-3m", "defect": "Al on a site of Ge next to P on a site of Ge", "symbol": "Al_Ge–P_Ge(0)", "charge": 0, "series": ["Core-level shifts of Al in germanium", "Core-level shifts of P in germanium", "Core-level shifts of the host's atoms around a guest on a site of Ge next to P on a site of Ge in germanium"], "method": "Every value is calculated by DFT, and not measured, in the plane-wave PAW program VASP 6.6.1. The cell has 216 sites, on the measured lattice (at 298 K, doi:10.1107/S0021889875010965), with one mean-value k-point, a cutoff of 410 eV, a finer grid for the density than usual and the PAW files Al_GW, Ge_GW and P_GW. The Ge that gets a hole has Ge_d_GW instead, whose d shell is in the valence, both with the hole and without, but not in the relaxation or the table of atoms. The start is the lowest state of this charge in an earlier search of many sites, shapes and spins, in r²SCAN and HSE06. Its relaxation is in the meta-GGA r²SCAN, as a closed shell. That state's bonds, charges and core levels are used to choose at most three atoms, within 5.5 Å of the defect. On that structure, r²SCAN, the screened hybrid HSE06 and the GGA PBEsol give each one's binding energy as the difference of two total energies (ΔSCF), without and with a whole core hole. Its electron leaves the cell, the valence electrons relax, and the atoms and the other core electrons are held. The hole has no spin, and there is no spin–orbit coupling. Such an energy holds a constant of the PAW file, so only its shift is given, from a reference in the same supercell. Our own code aligns each cell with the perfect one by its far atoms' core levels, and takes out the potential of a charged defect's images, as Kumagai and Oba's point charges (Phys. Rev. B 89, 195205) in the crystal's calculated static permittivity. Bader charges are from critic2, with the smooth valence density summed in the whole density's basins, so they can differ from all-electron ones. The warm-ups start from neutral atoms' density, which in a charged cell draws a harmless warning from VASP's mixer (BRMIX).", "definitions": "A positive shift is to a higher binding energy. It's that between two peaks of one sample, with one Fermi level, in the limit of few defects. A defect that moves the Fermi level also moves all the peaks together, which isn't counted. A charged defect's own potential is counted, with no screening by free carriers or by a nearby defect of the other sign. The initial-state part is from the Kohn–Sham core level in the ground state, and the screening part is the rest, which is negative where the electrons screen the hole better than at the reference. The final state is the one that an SCF with a closed shell reached, and there are no satellites, widths or intensities. Few atoms lie beside a dilute defect, so a shift doesn't show that its peak could be seen. A small v is a vacancy.", "lab_check": "This method missed its lab check, whose mark was a mean miss of 25%. On 36 shifts of a host's atom with one or two known bonds changed, r²SCAN's mean miss was 0.63 eV, or 56% of the measured shifts' mean size (59% in HSE06 and 52% in PBEsol). Of the 34 that were measured at 0.3 eV or more, it gave 33 the right sign and 1 almost no shift, but it gave the smaller shift of Si–H in silicon the wrong sign. All are lines of O, C, Si, Ge or As, so no metal's line was checked, and none was measured at a lone defect in a bulk crystal. They are of the same bond at a surface, at an interface or in a film, where its strain, screening and charge differ. Our shift was too large in 13 of the 14 where our defect was charged (mostly O–H), and too small in 15 of the 22 where it was neutral. On 6 shifts between two forms of a guest, mostly in heavily doped or implanted samples, r²SCAN's mean miss was 2.55 eV (89%), with every sign right. Most of that miss is from two shifts in SiO₂ between forms of opposite charge, which it made about 2.5 times too large.", "known_error": "In our tests in r²SCAN, a cell about twice as large moved 35 shifts at 16 charged defects by a mean 0.02 eV (1.5% of their mean size) and at most 0.08, and 12 shifts at 6 neutral ones by a mean 0.04 eV (6%) and at most 0.15, at a deep defect in silicon. A cutoff of 600 eV with harder PAW files for the light elements moved 20 shifts by a mean 0.01 eV (0.7%). Like atoms' core levels in the perfect cells differ by up to 0.04 eV, and mostly by under 0.01, so a shift of under 0.1 eV means little. Searching 61 defects again, with three times the random moves, found a lower state at 7 of their 183 stable charges (4%).", "notes": ["With one k-point, atoms that should be alike beside a deep defect in silicon can differ in their places and shifts, and the most shifted of them is the one given. This host's narrow gap probably gives it the same error.", "In our tests on a few gas molecules, the frozen core of this PAW file for Al put two Al 2p shifts a mean 0.15 eV (12%) off all-electron ΔSCF's in PySCF.", "In our tests on a few gas molecules, the frozen core of this PAW file for P made P 2p shifts about 8% larger than all-electron ΔSCF's in PySCF."], "lines": [{"line": "Al 2p", "atom": "Al1", "which": "the defect's own Al", "neighbours_in_r²SCAN": "1 P at 2.41 Å and 3 Ge at 2.45 to 2.46 Å", "Bader_charge_in_r²SCAN_e": 1.88, "against": "the line of Al_Ge(-1) in the same crystal", "shift_eV": {"r²SCAN": 0.67, "HSE06": 0.69, "PBEsol": 0.61}, "agreement_between_methods": "The three methods agree on the sign. They span 0.08 eV, or 12% of their mean size.", "parts_in_r²SCAN_eV": {"initial_state": 0.62, "screening": 0.05}, "alignment_and_images_included_in_r²SCAN_eV": 0.15, "reference_sites_in_r²SCAN": [{"neighbours": "4 Ge at 2.44 to 2.45 Å", "Bader_charge_e": 1.84}]}, {"line": "P 2p", "atom": "P2", "which": "the defect's own P", "neighbours_in_r²SCAN": "3 Ge at 2.40 to 2.41 Å and 1 Al at 2.41 Å", "Bader_charge_in_r²SCAN_e": -0.93, "against": "the line of P_Ge(+1) in the same crystal", "note": "With the hole in the reference the lowest empty level lies only 0.19 eV in PBEsol above the highest filled one, at this k-point. So some charge may have fallen towards that hole, or another final state may lie close by, and this shift is less sure.", "shift_eV": {"r²SCAN": -0.52, "HSE06": -0.53, "PBEsol": -0.48}, "agreement_between_methods": "The three methods agree on the sign. They span 0.05 eV, or 10% of their mean size.", "parts_in_r²SCAN_eV": {"initial_state": -0.63, "screening": 0.11}, "alignment_and_images_included_in_r²SCAN_eV": -0.15, "reference_sites_in_r²SCAN": [{"neighbours": "4 Ge at 2.42 Å", "Bader_charge_e": -0.59}]}, {"line": "Ge 2p", "atom": "Ge7", "which": "the Ge whose bonds the defect changes most, or one of several such, which is on or near a site of its own, 2.5 Å from the nearest part of the defect", "neighbours_in_r²SCAN": "3 Ge at 2.44 to 2.45 Å and 1 Al at 2.45 Å", "Bader_charge_in_r²SCAN_e": -0.48, "against": "the line of Ge in the perfect crystal", "shift_eV": {"r²SCAN": -0.38, "HSE06": -0.38, "PBEsol": -0.34}, "agreement_between_methods": "The three methods agree on the sign. They span 0.04 eV, or 11% of their mean size.", "parts_in_r²SCAN_eV": {"initial_state": -0.37, "screening": -0.01}, "alignment_and_images_included_in_r²SCAN_eV": 0.01, "reference_sites_in_r²SCAN": [{"neighbours": "4 Ge at 2.45 Å", "Bader_charge_e": 0.0}]}], "structure_in_r²SCAN": {"shape": "One Al lies on a 4-fold site of Ge, with 1 P at 2.41 Å and 3 Ge at 2.45 to 2.46 Å. One P lies on a 4-fold site of Ge, with 3 Ge at 2.40 to 2.41 Å and 1 Al at 2.41 Å. Those two atoms are 2.41 Å apart.", "largest_force_eV_per_Å": 0.02, "triplet_above_the_closed_shell_at_this_structure_and_k_point_eV": 0.69, "nearest_and_most_shifted_atoms": {"columns": "atom, x, y and z (Å from the defect's middle), Bader charge (e), and initial-state shift (eV; Al 2p, Ge 2p and P 2p) from its own site in the perfect crystal, or for one of the defect's own atoms from its reference. The initial-state shifts of Ge are rough here, with the d shell frozen, which has moved them by up to 0.6 eV, or more than their size", "rows": ["Al1 -0.695 -0.695 -0.698 +1.88 +0.62", "P2 0.695 0.695 0.699 -0.93 -0.63", "Ge3 -0.718 2.071 2.073 +0.16 +0.43", "Ge4 2.071 -0.718 2.073 +0.16 +0.43", "Ge5 2.071 2.071 -0.717 +0.15 +0.41", "Ge6 0.671 -2.140 -2.134 -0.48 -0.46", "Ge7 -2.140 0.671 -2.134 -0.48 -0.46", "Ge8 -2.137 -2.138 0.671 -0.47 -0.45", "Ge9 3.495 0.686 3.497 +0.00 +0.08", "Ge10 0.686 3.496 3.497 +0.00 +0.09", "Ge11 3.496 3.496 0.686 +0.00 +0.08", "Ge12 -2.156 3.476 0.640 +0.00 +0.08", "Ge13 3.476 -2.157 0.640 +0.00 +0.08", "Ge14 3.475 0.637 -2.156 +0.00 +0.08", "Ge15 0.637 3.475 -2.156 +0.00 +0.08", "Ge16 -2.159 0.637 3.479 +0.00 +0.08"]}, "references": {"Al_Ge(-1)": "One Al lies on a 4-fold site of Ge, with 4 Ge at 2.44 to 2.45 Å.", "P_Ge(+1)": "One P lies on a 4-fold site of Ge, with 4 Ge at 2.42 Å."}, "primitive_cell_Å": ["0.0000 2.8289 -2.8289", "-2.8285 -2.8288 0.0000", "0.0000 2.8289 2.8289"], "supercell_matrix": [[3, 6, 3], [3, 0, 3], [3, 0, -3]], "nearest_image_Å": 17}, "run_times": ["r²SCAN relaxation in VASP, with core levels and a triplet's single point, 3 runs (216 atoms): 1,242 to 1,289 s each on 16 vCPUs (AMD EPYC).", "r²SCAN relaxation of the perfect cell in VASP, with core levels (216 atoms): 403 s on 16 vCPUs (AMD EPYC).", "r²SCAN single point in VASP, and its Bader charges in critic2, 4 runs (216 atoms): 846 to 1,223 s each on 16 vCPUs (AMD EPYC).", "r²SCAN single points without a core hole and with each, in VASP, from a semilocal warm-up, 5 runs (216 atoms): 891 to 2,119 s each on 16 vCPUs (AMD EPYC).", "HSE06 single point without a core hole, in VASP, from a semilocal warm-up, 6 runs (216 atoms): 1,335 to 2,958 s each on 16 vCPUs (AMD EPYC, Intel Xeon).", "HSE06 single point with a core hole, in VASP, from a semilocal warm-up, 6 runs (216 atoms): 1,513 to 2,626 s each on 16 vCPUs (AMD EPYC).", "PBEsol single points without a core hole and with each, in VASP, from a semilocal warm-up, 5 runs (216 atoms): 379 to 576 s each on 16 vCPUs (AMD EPYC).", "PBEsol single point without a core hole, in VASP, from a semilocal warm-up (216 atoms): 180 s on 16 vCPUs (AMD EPYC)."]}